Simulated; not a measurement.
{"formula": "Y3Ga5Al6", "space_group": "Pmmn", "property": "Bader charges", "method": {"name": "r²SCAN, with Bader's analysis of the density", "program": "our DFT code", "known_error": "In our tests on over 100 crystals, our DFT code's and VASP's mean charges of an element differed by 0.01 e in the median, and by about 0.3 e at most, in perchlorates, where our DFT code's match a calculation with all the electrons."}, "notes": ["Sites are numbered by element in the order of the structure's list, and are given only where an element's atoms differ by 0.05 e or more.", "A Bader charge is not an oxidation state: in a salt it's usually smaller, and in an alloy it also counts how the atoms share the space.", "Our own script averages the atoms' charges, and gives any maximum of the density on a bond between two like atoms of a non-metal or metalloid to those atoms.", "Electrons between the atoms, as in an electride, count as an atom's unless the density has a maximum there."], "structure": {"origin_choice": 2, "cell": {"a": 4.172, "b": 12.785, "c": 9.909}, "sites": [["Y", "2a", 0.25, 0.25, 0.2382], ["Y", "4e", 0.25, 0.5733, 0.2515], ["Ga", "2a", 0.25, 0.25, 0.7109], ["Ga", "4e", 0.25, 0.1181, 0.967], ["Ga", "4e", 0.25, 0.5853, 0.6392], ["Al", "2b", 0.25, 0.75, 0.0364], ["Al", "2b", 0.25, 0.75, 0.4834], ["Al", "4e", 0.25, 0.0988, 0.5112], ["Al", "4e", 0.25, 0.5776, 0.8928]], "relaxed_in": "r²SCAN", "starting_structure": "a calculated one from the Alexandria database"}, "values": {"mean_charges_e": {"Y": 1.54, "Ga": -1.76, "Al": 0.7}, "charges_of_unlike_sites_e": {"Y1": 1.57, "Y2": 1.52, "Ga1": -0.89, "Ga2": -1.75, "Ga3": -2.2, "Al1": 0.43, "Al2": 0.51, "Al3": 0.73, "Al4": 0.89}, "mean_basin_volumes_Å3": {"Y": 16.5, "Ga": 26.1, "Al": 14.0}}, "ground_state": {"method": "r²SCAN", "program": "our DFT code", "energy_above_hull_meV_per_atom": 26, "magnetic_order": "none"}, "run_times": {"this_property": ["Our DFT code, r²SCAN single point with Bader charges (28 atoms, 168 k-points): 27 s on 16 vCPUs (AMD EPYC)."]}}